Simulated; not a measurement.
{"material": "amorphous SiO₂/largely crystalline HfO₂ with an oxide layer of 75% Pm and 25% Mg", "family": "dipole layers between amorphous silica and largely crystalline hafnia", "design": {"dopant": "Pm", "codopant": "Mg", "share": 25}, "added_cations_1e14_per_cm2": {"Mg": 1.81, "Pm": 5.44}, "method": "Learned potentials made this structure. NEP89 quenched the two films, and PET-MAD relaxed them, and then, with every mass set to 25 u, melted the middle of the stack at 5000 K, held it at 3200 K for 4.5 ps, cooled it to 1400 K in 9 ps and then to 100 K, and relaxed it. r²SCAN in our DFT code at 500 eV (PAW, Γ point, dipole correction) then relaxed it for up to 12 steps, towards 0.12 eV/Å. Atoms tagged 0 stayed where the potentials put them, and those tagged 2 moved as one body. The undoped stacks' and crystalline oxides' values were calculated beforehand in our DFT code, with the same PAW files. A threshold shift is the vacuum step of a blank, which is the same stack with a layer of HfO₂, less this stack's. The learned potential is poor for open 4f shells, so it melted La in place of Pm, and only the DFT relaxation tells the two apart. There Pm is trivalent, with its 4f electrons held in the core, so their levels are left out of the gap.", "check_against_measurements": "This method missed its check: for six elements, differences between mean shifts were 0.32 V off, where 0.25 was allowed and predicting no change gives 0.44. That supports a large change's direction, and not its size. The other quantities are unchecked. No measured shift was compared for Pm.", "limits": "There is no silicon channel, gate metal or fixed charge, and the layer was put at the interface by hand. The potentials have no explicit long-range electrostatics. PET-MAD's energies favour large dipoles more than r²SCAN's do, so it probably exaggerates differences between layers. The slab's free faces can set its gap. The melt's height is fixed by an assumed volume for each oxide, which the added thickness mostly repeats.", "note": "This is one small glass. Its step scatters from glass to glass by 0.6 to 1.2 V, depending on the layer, so only the mean of many is a prediction. A state's shares are as our DFT code divides it among the atoms, and another division would give other shares.", "caution": "Some of these results are doubtful; see the notes after them.", "zero_of_the_shifts": "The blank only adds HfO₂ to HfO₂, which should shift nothing, yet its vacuum step lies 0.26 ± 0.05 V from that of the stack with no layer, for an unknown cause. So the zero of these shifts is unsure by about that much, and those from the blank were mostly more negative than the measured ones.", "threshold_shift_of_all_cells_V": {"mean": -0.619, "standard_error": 0.078, "cells": 128, "mean_from_the_stack_with_no_layer": -0.355}, "r2SCAN": {"vacuum_step_hafnia_less_silica_eV": -1.612, "slab_gap_eV": 3.614, "highest_filled_state_shares": {"O": 0.95, "Si": 0.02, "Hf": 0.0, "Pm": 0.02, "Mg": 0.0}, "lowest_empty_state_shares": {"O": 0.39, "Si": 0.0, "Hf": 0.61, "Pm": 0.0, "Mg": 0.0}, "threshold_shift_V": 0.041, "largest_force_left_eV_per_angstrom": 0.072, "dopants": {"Mg": {"effective_coordination_number": 3.72, "oxygen_bond_angstrom": 1.965, "share_of_its_oxygens_on_Si": 0.5, "share_of_its_oxygens_on_Hf": 0.5}, "Pm": {"effective_coordination_number": 5.18, "oxygen_bond_angstrom": 2.373, "share_of_its_oxygens_on_Si": 0.52, "share_of_its_oxygens_on_Hf": 0.48}}, "Si_O_Si_bridges": 42, "oxygens_on_one_Si": 12, "O_O_bonds": 0}, "structure_from_the_learned_potentials": {"cell_angstrom": [10.5, 10.5, 29.0], "elements": "O Si Si O O Si Si O O Si O O O O O O Si Si O O O O O Si O O O O O Si O O Si Si Si O O O O O Si O Si O O Si O Si O O O O O O Si Si Si O Si O Si O O O O O Si Si Si O O O O O O O Hf O O Hf Hf O Hf O Hf O O Hf O O O Hf O O Hf O Hf O O Hf O O O O Hf O O O Hf Hf O O O Hf O Hf O Hf O O O Hf O Hf O Hf O O O Hf O O Hf O O Hf O Hf O O O Hf O O O O O O Pm O Pm O Mg Pm O Mg O O Pm O O Pm Pm", "tags": "0111011010010010000011001111000001011000110100110100011000110100110110001221211212112121121222211112112222122112222121112112211212111221221121221111111111111111111", "positions_angstrom": [[3.617, 1.126, 7.482], [10.264, 1.998, 11.998], [6.358, 9.614, 10.04], [7.32, 0.373, 9.629], [2.63, 7.328, 5.655], [6.694, 4.41, 11.168], [3.76, 0.739, 11.191], [6.095, 4.151, 5.892], [8.022, 9.32, 13.544], [1.507, 3.139, 6.278], [9.418, 0.23, 6.109], [1.626, 8.087, 10.01], [2.141, 4.634, 6.039], [0.182, 6.115, 6.101], [6.248, 3.105, 10.28], [10.441, 2.784, 5.946], [6.279, 2.517, 6.082], [1.749, 6.162, 6.431], [7.219, 9.412, 6.961], [8.988, 1.961, 8.032], [2.967, 9.997, 11.935], [9.202, 2.978, 12.77], [2.459, 2.173, 5.381], [8.832, 9.543, 7.062], [7.891, 6.452, 15.788], [4.066, 7.592, 11.493], [6.675, 3.9, 12.71], [3.69, 8.189, 13.96], [9.32, 8.074, 6.665], [2.61, 7.685, 8.751], [4.846, 8.746, 6.422], [6.202, 2.205, 7.681], [6.778, 5.261, 6.883], [8.265, 8.349, 12.26], [9.443, 6.507, 7.037], [9.642, 1.357, 10.573], [5.914, 1.786, 14.594], [1.699, 2.822, 7.873], [9.465, 6.393, 8.669], [7.808, 2.2, 5.631], [0.602, 7.645, 11.214], [5.588, 5.569, 10.91], [3.26, 8.761, 6.198], [1.581, 7.816, 12.531], [5.09, 1.649, 5.366], [9.194, 1.832, 6.407], [2.94, 1.492, 9.932], [3.136, 8.477, 12.481], [9.324, 9.931, 8.56], [8.141, 5.057, 10.772], [3.969, 6.852, 9.064], [2.619, 8.9, 7.676], [6.53, 4.688, 8.382], [0.094, 6.079, 11.02], [6.261, 3.364, 14.233], [3.077, 2.262, 8.509], [6.088, 8.315, 7.328], [6.265, 6.781, 6.838], [9.509, 5.339, 9.91], [10.416, 0.808, 13.082], [3.602, 1.123, 5.851], [3.958, 1.921, 12.262], [8.343, 5.433, 6.538], [1.749, 6.509, 8.039], [3.449, 10.041, 16.173], [6.461, 4.773, 17.719], [5.746, 3.326, 8.759], [8.851, 0.849, 9.256], [4.153, 6.234, 10.616], [5.972, 8.356, 8.961], [3.092, 10.142, 5.348], [4.138, 3.494, 8.609], [1.53, 4.528, 18.049], [0.324, 8.06, 21.628], [0.373, 9.811, 23.583], [3.792, 8.347, 18.633], [1.739, 9.809, 22.108], [3.476, 6.305, 16.415], [3.961, 2.565, 16.574], [6.987, 2.802, 22.127], [10.491, 8.137, 19.323], [5.576, 1.057, 21.638], [4.979, 0.815, 16.26], [3.968, 0.67, 18.484], [9.579, 4.553, 23.219], [6.57, 7.967, 17.82], [8.431, 9.807, 23.648], [0.043, 4.62, 19.364], [9.321, 4.791, 17.647], [8.099, 4.552, 21.84], [9.577, 2.744, 19.289], [6.987, 6.303, 22.126], [3.174, 9.807, 23.643], [8.433, 6.306, 23.648], [1.738, 2.808, 22.105], [9.355, 10.041, 19.318], [7.846, 9.784, 17.758], [5.023, 10.415, 10.529], [8.875, 0.671, 16.703], [6.991, 9.804, 22.122], [6.431, 1.104, 17.78], [1.379, 8.0, 17.722], [5.617, 2.802, 23.599], [5.572, 4.552, 21.64], [1.737, 6.309, 22.108], [2.853, 8.06, 21.824], [6.814, 6.273, 19.911], [8.102, 8.054, 21.835], [9.577, 8.055, 23.218], [5.464, 4.572, 19.543], [4.257, 2.805, 19.817], [5.573, 8.048, 21.64], [8.432, 2.802, 23.652], [9.58, 1.056, 23.217], [5.618, 6.301, 23.599], [2.551, 9.808, 17.951], [0.322, 4.558, 21.627], [5.536, 1.232, 19.603], [4.991, 4.322, 14.559], [4.294, 6.279, 19.876], [0.375, 2.808, 23.584], [2.822, 2.795, 18.365], [6.787, 2.856, 19.924], [4.32, 4.556, 23.22], [5.617, 9.805, 23.589], [2.846, 6.347, 18.437], [6.571, 9.856, 15.942], [2.856, 1.057, 21.822], [1.446, 9.766, 19.88], [4.321, 8.056, 23.22], [9.122, 8.166, 17.685], [1.437, 6.4, 19.931], [5.528, 7.916, 19.54], [2.852, 4.561, 21.824], [0.373, 6.306, 23.585], [0.186, 1.089, 19.529], [0.327, 1.062, 21.626], [4.322, 1.055, 23.219], [3.92, 4.569, 18.224], [1.524, 2.76, 20.016], [8.104, 1.055, 21.832], [8.021, 6.36, 17.849], [3.175, 2.808, 23.635], [3.175, 6.31, 23.64], [6.503, 9.811, 19.844], [9.45, 6.411, 19.516], [9.729, 8.459, 11.501], [1.431, 1.131, 17.929], [2.867, 3.678, 13.176], [8.005, 6.896, 12.94], [8.52, 0.898, 14.366], [10.271, 4.049, 9.48], [4.66, 4.595, 16.453], [8.061, 2.897, 17.509], [3.014, 5.14, 11.062], [1.406, 4.246, 10.366], [1.136, 2.904, 11.785], [7.094, 8.762, 11.205], [9.181, 5.041, 13.856], [7.673, 3.523, 15.066], [1.102, 5.236, 14.213], [6.444, 7.847, 14.861], [1.903, 7.149, 15.155]]}, "structure_after_r2SCAN": {"cell_angstrom": [10.5, 10.5, 29.0], "elements": "O Si Si O O Si Si O O Si O O O O O O Si Si O O O O O Si O O O O O Si O O Si Si Si O O O O O Si O Si O O Si O Si O O O O O O Si Si Si O Si O Si O O O O O Si Si Si O O O O O O O Hf O O Hf Hf O Hf O Hf O O Hf O O O Hf O O Hf O Hf O O Hf O O O O Hf O O O Hf Hf O O O Hf O Hf O Hf O O O Hf O Hf O Hf O O O Hf O O Hf O O Hf O Hf O O O Hf O O O O O O Pm O Pm O Mg Pm O Mg O O Pm O O Pm Pm", "tags": "0111011010010010000011001111000001011000110100110100011000110100110110001221211212112121121222211112112222122112222121112112211212111221221121221111111111111111111", "positions_angstrom": [[3.617, 1.126, 7.482], [10.317, 1.973, 11.994], [6.352, 9.66, 10.003], [7.323, 0.415, 9.6], [2.63, 7.328, 5.655], [6.776, 4.501, 11.031], [3.779, 0.815, 11.18], [6.095, 4.151, 5.892], [8.084, 9.346, 13.47], [1.507, 3.139, 6.278], [9.418, 0.23, 6.109], [1.641, 8.14, 9.983], [2.141, 4.634, 6.039], [0.182, 6.115, 6.101], [6.256, 3.139, 10.276], [10.441, 2.784, 5.946], [6.279, 2.517, 6.082], [1.749, 6.162, 6.431], [7.219, 9.412, 6.961], [8.988, 1.961, 8.032], [3.002, 10.067, 11.916], [9.248, 2.931, 12.786], [2.459, 2.173, 5.381], [8.832, 9.543, 7.062], [7.933, 6.51, 15.402], [4.117, 7.668, 11.403], [6.903, 4.057, 12.569], [3.806, 8.21, 13.855], [9.32, 8.074, 6.665], [2.61, 7.685, 8.751], [4.846, 8.746, 6.422], [6.202, 2.205, 7.681], [6.778, 5.261, 6.883], [8.312, 8.397, 12.163], [9.443, 6.507, 7.037], [9.678, 1.382, 10.548], [5.996, 1.858, 14.169], [1.699, 2.822, 7.873], [9.465, 6.393, 8.669], [7.808, 2.2, 5.631], [0.636, 7.696, 11.182], [5.676, 5.664, 10.827], [3.26, 8.761, 6.198], [1.648, 7.893, 12.481], [5.09, 1.649, 5.366], [9.194, 1.832, 6.407], [2.925, 1.516, 9.929], [3.217, 8.548, 12.409], [9.324, 9.931, 8.56], [8.236, 5.053, 10.642], [3.969, 6.852, 9.064], [2.619, 8.9, 7.676], [6.53, 4.688, 8.382], [0.154, 6.128, 11.011], [6.322, 3.447, 13.96], [3.077, 2.262, 8.509], [6.088, 8.315, 7.328], [6.265, 6.781, 6.838], [9.632, 5.348, 9.879], [10.419, 0.734, 13.022], [3.602, 1.123, 5.851], [3.967, 2.003, 12.236], [8.343, 5.433, 6.538], [1.749, 6.509, 8.039], [3.407, 10.267, 15.632], [6.469, 4.918, 17.26], [5.746, 3.326, 8.759], [8.867, 0.856, 9.254], [4.202, 6.262, 10.608], [5.972, 8.356, 8.961], [3.092, 10.142, 5.348], [4.138, 3.494, 8.609], [1.542, 4.687, 17.514], [0.394, 8.253, 21.085], [0.443, 10.004, 23.04], [3.803, 8.525, 18.094], [1.809, 10.002, 21.565], [3.5, 6.415, 15.963], [3.853, 2.739, 15.994], [7.058, 2.996, 21.584], [10.523, 8.316, 18.83], [5.646, 1.25, 21.095], [4.958, 0.989, 15.78], [3.98, 0.806, 17.954], [9.649, 4.747, 22.676], [6.529, 8.052, 17.247], [8.501, 10.0, 23.105], [0.085, 4.782, 18.853], [9.333, 4.93, 17.203], [8.169, 4.746, 21.297], [9.609, 2.914, 18.861], [7.057, 6.497, 21.583], [3.244, 10.0, 23.099], [8.503, 6.5, 23.105], [1.808, 3.002, 21.562], [9.4, 10.178, 18.918], [7.824, 9.962, 17.365], [5.031, 10.485, 10.492], [8.869, 0.918, 16.446], [7.061, 9.998, 21.579], [6.376, 1.439, 17.262], [1.377, 8.154, 17.16], [5.687, 2.996, 23.056], [5.642, 4.745, 21.097], [1.807, 6.502, 21.565], [2.924, 8.253, 21.281], [6.857, 6.471, 19.391], [8.172, 8.248, 21.292], [9.648, 8.249, 22.675], [5.471, 4.738, 19.037], [4.268, 2.971, 19.273], [5.643, 8.241, 21.096], [8.502, 2.996, 23.109], [9.65, 1.249, 22.674], [5.688, 6.494, 23.056], [2.55, 9.987, 17.389], [0.392, 4.751, 21.084], [5.518, 1.429, 19.069], [5.021, 4.392, 14.177], [4.338, 6.468, 19.361], [0.445, 3.002, 23.041], [2.797, 2.984, 17.814], [6.82, 3.04, 19.406], [4.391, 4.75, 22.677], [5.687, 9.998, 23.046], [2.889, 6.534, 17.937], [6.564, 10.049, 15.61], [2.926, 1.25, 21.279], [1.499, 9.948, 19.342], [4.391, 8.249, 22.677], [9.078, 8.36, 17.256], [1.484, 6.58, 19.413], [5.536, 8.087, 18.991], [2.922, 4.754, 21.281], [0.444, 6.5, 23.042], [0.201, 1.252, 18.991], [0.397, 1.256, 21.083], [4.392, 1.249, 22.676], [3.919, 4.735, 17.757], [1.565, 2.932, 19.482], [8.174, 1.248, 21.289], [8.05, 6.499, 17.422], [3.245, 3.001, 23.092], [3.245, 6.503, 23.096], [6.558, 9.991, 19.234], [9.508, 6.586, 19.041], [9.78, 8.534, 11.427], [1.436, 1.305, 17.385], [2.857, 3.707, 13.198], [8.042, 6.925, 12.751], [8.493, 0.993, 14.164], [10.43, 4.082, 9.458], [4.712, 4.796, 16.02], [8.038, 3.07, 17.208], [3.106, 5.162, 11.143], [1.512, 4.226, 10.424], [1.185, 2.884, 11.819], [7.11, 8.84, 11.168], [9.127, 5.1, 13.73], [7.65, 3.585, 14.918], [1.007, 5.32, 14.031], [6.463, 7.993, 14.612], [1.844, 7.23, 14.833]]}, "notes_on_the_results": {"known_limit": "Where our DFT code holds a lanthanide's 4f shell in the core, it uses pslibrary's PAW files with an added f projector. That projector was set by agreement with VASP, so a repeat in VASP isn't wholly independent. "}, "run_times": ["melt and quench of 2 cells with the learned potential PET-MAD, 64 runs (163 atoms): 2,687 to 6,973 s each on 4 vCPUs (AMD EPYC, Intel Xeon).", "r²SCAN relaxation in our DFT code, 128 runs (163 atoms): 160 to 1,145 s each on 16 vCPUs (AMD EPYC, Intel Xeon).", "HSE06 single point in our DFT code, 4 runs (163 atoms): 549 to 961 s each on 16 vCPUs (AMD EPYC, Intel Xeon)."]}